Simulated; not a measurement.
{"formula": "V(BF4)F", "space_group": "C2/c", "property": "band gap and magnetic moments under pressure", "method": {"name": "r²SCAN+U (U = 1 eV on V), from cells of slightly less and more volume with the shape and atoms relaxed, at 0 K", "program": "dft", "known_error": "In our tests of r²SCAN on nine mostly stiff crystals without moments, the gap's dE/d ln V was on average 1.0 eV from the measured one and its dE/dP 7 meV per GPa, though a soft crystal's error per GPa can be many times that, and those tests say nothing of a magnet's slopes."}, "notes": ["The remaining notes are on the crystal's structure and ground state.", "In our tests on five chlorides and bromides, the gap in r²SCAN with a U was up to 1.5 eV too narrow. We have tested no fluoride, whose gap may be several eV too narrow.", "r²SCAN+U can choose the wrong magnetic order, or give one to a crystal that really has none."], "caution": "Some of these results are doubtful; see the notes after them.", "values": {"gap_slope_with_pressure_meV_per_GPa": 5.4, "gap_slope_with_log_volume_eV": -0.12, "least_direct_gap_slope_with_log_volume_eV": -0.21, "log_moment_slope_with_log_volume": 0.0, "hydrostatic_bulk_modulus_GPa": 21.4}, "structure": {"cell": {"a": 7.015, "b": 7.951, "c": 7.423, "beta": 117.48}, "sites": [["V", "4a", 0, 0, 0], ["B", "4e", 0, 0.3422, 0.25], ["F", "4e", 0, 0.9057, 0.25], ["F", "8f", 0.0793, 0.2409, 0.1451], ["F", "8f", 0.1653, 0.4437, 0.3891]], "relaxed_in": "r²SCAN+U (U = 1 eV on V)", "starting_structure": "a calculated one from the Alexandria database"}, "ground_state": {"method": "r²SCAN+U", "program": "dft", "energy_above_hull_meV_per_atom": 26, "band_gap_eV": 3.33, "magnetic_order": "antiferromagnetic"}, "notes_on_the_results": {"notes": ["With 2% less and more volume (steps of 0.02 in ln V), and the shape and atoms relaxed, in the same magnetic order, the pressure changes by +0.44 and −0.41 GPa, which is a bulk modulus of 21.4 GPa. Each 1% of volume changes a by 0.20%, b by 0.62% and c by 0.28%, and the angles too.", "The r²SCAN+U gap changes by +3 meV when squeezed and by −2 meV when stretched, so dE/d ln V is −0.12 eV and dE/dP is 5.4 meV per GPa.", "The least direct gap changes by +5 meV when squeezed and by −3 meV when stretched, so its dE/d ln V is −0.21 eV and its dE/dP is 10.0 meV per GPa.", "The integral of the spin density's size, which is 0.43 μB per atom, changes by −0.01% when squeezed and by 0.00% when stretched, so d ln m/d ln V is 0.00.", "Its elastic constants didn't settle whether the structure is mechanically stable, and these results are for it with its symmetry kept.", "A slope of under 1 eV in the volume is within the method's error, so even its sign is unsure.", "The remaining notes are on the crystal's structure and ground state.", "In rougher runs, whose k-points may differ, another magnetic order lies only 2.3 meV per V above the one that is given, and has a gap in r²SCAN+U that is about 0.4 eV narrower."]}, "run_times": {"this_property": ["r²SCAN+U relaxation in a fixed cell, 9 runs (14 atoms, 243 k-points, spin-polarised): from 32 s (3 steps) to 60 s (4 steps) on 16 vCPUs, summing to 6.3 min.", "r²SCAN+U single point with band energies, 3 runs (14 atoms, 243 k-points, spin-polarised): from 18 s to 24 s (both of those: bands at 83 k-points) on 16 vCPUs (AMD EPYC), summing to 61 s.", "Together these used 2.0 vCPU-hours."]}}